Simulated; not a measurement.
{"formula": "SrZn4Ga3", "space_group": "P4/mmm", "property": "Bader charges", "method": {"name": "r²SCAN, with Bader's analysis of the density", "program": "our DFT code", "known_error": "In our tests on over 100 crystals, our DFT code's and VASP's mean charges of an element differed by 0.01 e in the median, and by about 0.3 e at most, in perchlorates, where our DFT code's match a calculation with all the electrons."}, "notes": ["Sites are numbered by element in the order of the structure's list, and are given only where an element's atoms differ by 0.05 e or more.", "A Bader charge is not an oxidation state: in a salt it's usually smaller, and in an alloy it also counts how the atoms share the space.", "Our own script averages the atoms' charges, and gives any maximum of the density on a bond between two like atoms of a non-metal or metalloid to those atoms.", "Electrons between the atoms, as in an electride, count as an atom's unless the density has a maximum there."], "structure": {"cell": {"a": 4.33, "c": 8.091}, "sites": [["Sr", "1a", 0, 0, 0], ["Zn", "4i", 0, 0.5, 0.3262], ["Ga", "1b", 0, 0, 0.5], ["Ga", "2h", 0.5, 0.5, 0.1551]], "relaxed_in": "r²SCAN", "starting_structure": "a calculated one from the Alexandria database"}, "values": {"mean_charges_e": {"Sr": 1.36, "Zn": -0.01, "Ga": -0.44}, "charges_of_unlike_sites_e": {"Ga1": -0.3, "Ga2": -0.51}, "mean_basin_volumes_Å3": {"Sr": 18.8, "Zn": 17.6, "Ga": 20.8}}, "ground_state": {"method": "r²SCAN", "program": "our DFT code", "energy_above_hull_meV_per_atom": 68, "magnetic_order": "none"}, "run_times": {"this_property": ["Our DFT code, r²SCAN single point with Bader charges (8 atoms, 576 k-points): 24 s on 4 vCPUs (AMD EPYC)."]}}